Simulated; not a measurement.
{"material": "amorphous Hf₀.₈Y₀.₂O₁.₃₈N₀.₃₅ on GaN", "family": "amorphous insulators on GaN and silicon carbide", "design": {"channel": "GaN", "host": "Hf", "guest": "Y", "share": 0.2, "nitrogen": 0.2}, "what": "one periodic stack of amorphous Hf₀.₈Y₀.₂O₁.₃₈N₀.₃₅ and GaN(0001), with two interfaces", "formula": "Ga120Hf32Y8H18N136O61", "method": "Quenched from the melt with the learned potential PET-MAD, and partly relaxed in r²SCAN with the channel's inner planes held. The barriers use this stack's line-up, HSE06 edges for the channel, and dielectric-dependent PBE0 edges for the vibrating glass. The channel is two mirrored halves, whose backs are capped with hydrogen and face each other across a gap.", "check_against_measurements": {"summary": "Barriers for holes were compared with 18 photoemission values from three groups, mostly of simple oxides on GaN. A change of insulator within one group's values was 0.63 eV off, against 1.03 eV for predicting no change, but among the metal oxides alone it was hardly better than predicting no change. Barriers for electrons failed the same check (1.6 eV off, no better than no change), and oxynitrides, the interface's own dipole and the other properties are unchecked.", "properties": {"barrier for holes": {"bar": "missed, with an error in a change of 0.63 eV, where 0.5 was allowed and predicting no change gives 1.03", "least_change_taken_as_resolved": "0.65 eV"}}, "failed": {"barrier for electrons": "an error in a change of 1.63 eV, against a bar of 0.50 and 1.60 for predicting no change"}}, "known_limit": "Against 12 measured cases on GaN and SiC, ten of this method's conduction edges were within about 0.8 eV, as often high as low. MgO's was about 3 eV too low, and that of an oxide of Al and Ti 1.5 eV too high. So a change in the barrier for electrons between insulators was no better than predicting none.", "caveats": ["By our own rule, a cell is partly crystallised if its cations' strongest Bragg peak is over half a perfect crystal's. Glassy ones have 0.15 to 0.4 of it, and some lie between.", "The hybrid's gaps of these glasses can miss those of real films by about 2 eV either way. Silica's is 9.9 eV against a measured 8.9 (Afanas'ev and Stesmans, 2000), and MgO's barriers on GaN are 2.3 eV for holes and 0.1 for electrons, against a measured 1.2 and 2.8 (Supardan and colleagues, 2019)."], "against_photoemission": "This very pair wasn't compared. In the check's HfO₂ on GaN, the barrier for holes is 0.31 eV above the median of 2 series of measurements (whose values span 1.3 eV). Nitrogen moves the valence edge, and this design may miss by another amount.", "quench_ps": 13.8, "partly_crystallised": false, "strongest_bragg_peak_of_the_cations": 0.308, "barriers_ev": {"electrons": 1.782, "holes": -0.172}, "r2scan_gap_at_one_k_point_ev": 1.807, "largest_force_left_ev_angstrom": 0.371, "structure_from_learned_potential": {"lattice_angstrom": [[9.567, 5.524, 0.0], [-9.567, 5.524, 0.0], [0.0, 0.0, 45.748]], "sites_fractional": [["Ga", 0.9928, 0.4991, 0.6131], ["Ga", 0.1586, 0.8316, 0.6126], ["Ga", 0.9926, 0.9975, 0.6148], ["Ga", 0.16, 0.3325, 0.6137], ["Ga", 0.3281, 0.6682, 0.6112], ["Ga", 0.3278, 0.1658, 0.6116], ["Ga", 0.4936, 0.4989, 0.6107], ["Ga", 0.6605, 0.8349, 0.6128], ["Ga", 0.4951, 0.0015, 0.6134], ["Ga", 0.6594, 0.3312, 0.6132], ["Ga", 0.8266, 0.6659, 0.6119], ["Ga", 0.8272, 0.1664, 0.6142], ["N", 0.1603, 0.6668, 0.5987], ["N", 0.3272, 0.9979, 0.5989], ["N", 0.1587, 0.1644, 0.6003], ["N", 0.3269, 0.4996, 0.5988], ["N", 0.4954, 0.8346, 0.599], ["N", 0.4945, 0.3321, 0.5983], ["N", 0.6614, 0.6685, 0.5991], ["N", 0.8285, 0.0002, 0.5999], ["N", 0.662, 0.166, 0.5992], ["N", 0.826, 0.4992, 0.5989], ["N", 0.993, 0.8331, 0.5992], ["N", 0.9925, 0.3312, 0.5994], ["Ga", 0.1655, 0.6667, 0.5562], ["Ga", 0.3329, 0.9995, 0.5563], ["Ga", 0.1652, 0.1663, 0.5569], ["Ga", 0.3321, 0.4996, 0.5561], ["Ga", 0.4998, 0.8339, 0.5562], ["Ga", 0.4999, 0.333, 0.5559], ["Ga", 0.6664, 0.6673, 0.5561], ["Ga", 0.8331, 0.0005, 0.5569], ["Ga", 0.6665, 0.1666, 0.5566], ["Ga", 0.8326, 0.4996, 0.5564], ["Ga", 0.9993, 0.8337, 0.5564], ["Ga", 0.9988, 0.3328, 0.5567], ["N", 0.0, 0.5, 0.5425], ["N", 0.1667, 0.8333, 0.5425], ["N", 0.0, 0.0, 0.5425], ["N", 0.1667, 0.3333, 0.5425], ["N", 0.3333, 0.6667, 0.5425], ["N", 0.3333, 0.1667, 0.5425], ["N", 0.5, 0.5, 0.5425], ["N", 0.6667, 0.8333, 0.5425], ["N", 0.5, 0.0, 0.5425], ["N", 0.6667, 0.3333, 0.5425], ["N", 0.8333, 0.6667, 0.5425], ["N", 0.8333, 0.1667, 0.5425], ["Ga", 0.0, 0.5, 0.4998], ["Ga", 0.1667, 0.8333, 0.4998], ["Ga", 0.0, 0.0, 0.4998], ["Ga", 0.1667, 0.3333, 0.4998], ["Ga", 0.3333, 0.6667, 0.4998], ["Ga", 0.3333, 0.1667, 0.4998], ["Ga", 0.5, 0.5, 0.4998], ["Ga", 0.6667, 0.8333, 0.4998], ["Ga", 0.5, 0.0, 0.4998], ["Ga", 0.6667, 0.3333, 0.4998], ["Ga", 0.8333, 0.6667, 0.4998], ["Ga", 0.8333, 0.1667, 0.4998], ["N", 0.1667, 0.6667, 0.4858], ["N", 0.3333, 1.0, 0.4858], ["N", 0.1667, 0.1667, 0.4858], ["N", 0.3333, 0.5, 0.4858], ["N", 0.5, 0.8333, 0.4858], ["N", 0.5, 0.3333, 0.4858], ["N", 0.6667, 0.6667, 0.4858], ["N", 0.8333, 1.0, 0.4858], ["N", 0.6667, 0.1667, 0.4858], ["N", 0.8333, 0.5, 0.4858], ["N", 0.0, 0.8333, 0.4858], ["N", 1.0, 0.3333, 0.4858], ["Ga", 0.1667, 0.6667, 0.443], ["Ga", 0.3333, 1.0, 0.443], ["Ga", 0.1667, 0.1667, 0.443], ["Ga", 0.3333, 0.5, 0.443], ["Ga", 0.5, 0.8333, 0.443], ["Ga", 0.5, 0.3333, 0.443], ["Ga", 0.6667, 0.6667, 0.443], ["Ga", 0.8333, 1.0, 0.443], ["Ga", 0.6667, 0.1667, 0.443], ["Ga", 0.8333, 0.5, 0.443], ["Ga", 0.0, 0.8333, 0.443], ["Ga", 1.0, 0.3333, 0.443], ["N", 0.0, 0.5, 0.429], ["N", 0.1667, 0.8333, 0.429], ["N", 0.0, 0.0, 0.429], ["N", 0.1667, 0.3333, 0.429], ["N", 0.3333, 0.6667, 0.429], ["N", 0.3333, 0.1667, 0.429], ["N", 0.5, 0.5, 0.429], ["N", 0.6667, 0.8333, 0.429], ["N", 0.5, 0.0, 0.429], ["N", 0.6667, 0.3333, 0.429], ["N", 0.8333, 0.6667, 0.429], ["N", 0.8333, 0.1667, 0.429], ["Ga", 0.0, 0.5, 0.3862], ["Ga", 0.1667, 0.8333, 0.3862], ["Ga", 0.0, 0.0, 0.3862], ["Ga", 0.1667, 0.3333, 0.3862], ["Ga", 0.3333, 0.6667, 0.3862], ["Ga", 0.3333, 0.1667, 0.3862], ["Ga", 0.5, 0.5, 0.3862], ["Ga", 0.6667, 0.8333, 0.3862], ["Ga", 0.5, 0.0, 0.3862], ["Ga", 0.6667, 0.3333, 0.3862], ["Ga", 0.8333, 0.6667, 0.3862], ["Ga", 0.8333, 0.1667, 0.3862], ["N", 0.1667, 0.6667, 0.3722], ["N", 0.3333, 1.0, 0.3722], ["N", 0.1667, 0.1667, 0.3722], ["N", 0.3333, 0.5, 0.3722], ["N", 0.5, 0.8333, 0.3722], ["N", 0.5, 0.3333, 0.3722], ["N", 0.6667, 0.6667, 0.3722], ["N", 0.8333, 1.0, 0.3722], ["N", 0.6667, 0.1667, 0.3722], ["N", 0.8333, 0.5, 0.3722], ["N", 0.0, 0.8333, 0.3722], ["N", 1.0, 0.3333, 0.3722], ["H", 0.3333, 1.0, 0.3499], ["H", 0.1667, 0.1667, 0.3499], ["H", 0.3333, 0.5, 0.3499], ["H", 0.5, 0.8333, 0.3499], ["H", 0.6667, 0.6667, 0.3499], ["H", 0.6667, 0.1667, 0.3499], ["H", 0.8333, 0.5, 0.3499], ["H", 0.0, 0.8333, 0.3499], ["H", 1.0, 0.3333, 0.3499], ["Ga", 0.001, 0.5047, 0.9989], ["Ga", 0.1705, 0.8365, 0.9991], ["Ga", 0.0032, 0.0056, 0.9984], ["Ga", 0.1661, 0.3346, 0.9975], ["Ga", 0.333, 0.6653, 0.9986], ["Ga", 0.3341, 0.1655, 0.9993], ["Ga", 0.5, 0.5006, 0.002], ["Ga", 0.6654, 0.8364, 0.0023], ["Ga", 0.4987, 0.0027, 0.0011], ["Ga", 0.6674, 0.3343, 0.9999], ["Ga", 0.8355, 0.6707, 0.009], ["Ga", 0.8379, 0.1702, 0.0006], ["N", 0.1669, 0.6681, 0.0136], ["N", 0.3332, 0.0023, 0.0152], ["N", 0.1678, 0.1699, 0.0133], ["N", 0.3315, 0.4991, 0.014], ["N", 0.497, 0.8329, 0.0147], ["N", 0.5016, 0.3342, 0.0143], ["N", 0.667, 0.669, 0.0149], ["N", 0.8364, 0.0014, 0.014], ["N", 0.6709, 0.1701, 0.0142], ["N", 0.8343, 0.502, 0.014], ["N", 0.0025, 0.8386, 0.0136], ["N", 0.0024, 0.3383, 0.0131], ["Ga", 0.1672, 0.667, 0.0562], ["Ga", 0.3336, 0.0007, 0.0571], ["Ga", 0.1674, 0.168, 0.0561], ["Ga", 0.3318, 0.4997, 0.0566], ["Ga", 0.4983, 0.833, 0.057], ["Ga", 0.4997, 0.3325, 0.0568], ["Ga", 0.6648, 0.6667, 0.0584], ["Ga", 0.8346, 0.0007, 0.0568], ["Ga", 0.6672, 0.1667, 0.0568], ["Ga", 0.8336, 0.4978, 0.0577], ["Ga", 0.0035, 0.8371, 0.0575], ["Ga", 0.0012, 0.3341, 0.0563], ["N", 0.0, 0.5, 0.0708], ["N", 0.1667, 0.8333, 0.0708], ["N", 0.0, 0.0, 0.0708], ["N", 0.1667, 0.3333, 0.0708], ["N", 0.3333, 0.6667, 0.0708], ["N", 0.3333, 0.1667, 0.0708], ["N", 0.5, 0.5, 0.0708], ["N", 0.6667, 0.8333, 0.0708], ["N", 0.5, 0.0, 0.0708], ["N", 0.6667, 0.3333, 0.0708], ["N", 0.8333, 0.6667, 0.0708], ["N", 0.8333, 0.1667, 0.0708], ["Ga", 0.0, 0.5, 0.1135], ["Ga", 0.1667, 0.8333, 0.1135], ["Ga", 0.0, 0.0, 0.1135], ["Ga", 0.1667, 0.3333, 0.1135], ["Ga", 0.3333, 0.6667, 0.1135], ["Ga", 0.3333, 0.1667, 0.1135], ["Ga", 0.5, 0.5, 0.1135], ["Ga", 0.6667, 0.8333, 0.1135], ["Ga", 0.5, 0.0, 0.1135], ["Ga", 0.6667, 0.3333, 0.1135], ["Ga", 0.8333, 0.6667, 0.1135], ["Ga", 0.8333, 0.1667, 0.1135], ["N", 0.1667, 0.6667, 0.1275], ["N", 0.3333, 1.0, 0.1275], ["N", 0.1667, 0.1667, 0.1275], ["N", 0.3333, 0.5, 0.1275], ["N", 0.5, 0.8333, 0.1275], ["N", 0.5, 0.3333, 0.1275], ["N", 0.6667, 0.6667, 0.1275], ["N", 0.8333, 1.0, 0.1275], ["N", 0.6667, 0.1667, 0.1275], ["N", 0.8333, 0.5, 0.1275], ["N", 0.0, 0.8333, 0.1275], ["N", 1.0, 0.3333, 0.1275], ["Ga", 0.1667, 0.6667, 0.1703], ["Ga", 0.3333, 1.0, 0.1703], ["Ga", 0.1667, 0.1667, 0.1703], ["Ga", 0.3333, 0.5, 0.1703], ["Ga", 0.5, 0.8333, 0.1703], ["Ga", 0.5, 0.3333, 0.1703], ["Ga", 0.6667, 0.6667, 0.1703], ["Ga", 0.8333, 1.0, 0.1703], ["Ga", 0.6667, 0.1667, 0.1703], ["Ga", 0.8333, 0.5, 0.1703], ["Ga", 0.0, 0.8333, 0.1703], ["Ga", 1.0, 0.3333, 0.1703], ["N", 0.0, 0.5, 0.1843], ["N", 0.1667, 0.8333, 0.1843], ["N", 0.0, 0.0, 0.1843], ["N", 0.1667, 0.3333, 0.1843], ["N", 0.3333, 0.6667, 0.1843], ["N", 0.3333, 0.1667, 0.1843], ["N", 0.5, 0.5, 0.1843], ["N", 0.6667, 0.8333, 0.1843], ["N", 0.5, 0.0, 0.1843], ["N", 0.6667, 0.3333, 0.1843], ["N", 0.8333, 0.6667, 0.1843], ["N", 0.8333, 0.1667, 0.1843], ["Ga", 0.0, 0.5, 0.2271], ["Ga", 0.1667, 0.8333, 0.2271], ["Ga", 0.0, 0.0, 0.2271], ["Ga", 0.1667, 0.3333, 0.2271], ["Ga", 0.3333, 0.6667, 0.2271], ["Ga", 0.3333, 0.1667, 0.2271], ["Ga", 0.5, 0.5, 0.2271], ["Ga", 0.6667, 0.8333, 0.2271], ["Ga", 0.5, 0.0, 0.2271], ["Ga", 0.6667, 0.3333, 0.2271], ["Ga", 0.8333, 0.6667, 0.2271], ["Ga", 0.8333, 0.1667, 0.2271], ["N", 0.1667, 0.6667, 0.2411], ["N", 0.3333, 1.0, 0.2411], ["N", 0.1667, 0.1667, 0.2411], ["N", 0.3333, 0.5, 0.2411], ["N", 0.5, 0.8333, 0.2411], ["N", 0.5, 0.3333, 0.2411], ["N", 0.6667, 0.6667, 0.2411], ["N", 0.8333, 1.0, 0.2411], ["N", 0.6667, 0.1667, 0.2411], ["N", 0.8333, 0.5, 0.2411], ["N", 0.0, 0.8333, 0.2411], ["N", 1.0, 0.3333, 0.2411], ["H", 0.3333, 1.0, 0.2634], ["H", 0.1667, 0.1667, 0.2634], ["H", 0.3333, 0.5, 0.2634], ["H", 0.5, 0.8333, 0.2634], ["H", 0.6667, 0.6667, 0.2634], ["H", 0.6667, 0.1667, 0.2634], ["H", 0.8333, 0.5, 0.2634], ["H", 0.0, 0.8333, 0.2634], ["H", 1.0, 0.3333, 0.2634], ["Hf", 0.1571, 0.5057, 0.6721], ["Y", 0.3503, 0.5386, 0.7422], ["Y", 0.2743, 0.8851, 0.7511], ["O", 0.3108, 0.1322, 0.7515], ["Hf", 0.344, 0.3491, 0.9398], ["O", 0.6487, 0.9847, 0.7024], ["Y", 0.9627, 0.2025, 0.7638], ["Hf", 0.2019, 0.1244, 0.8645], ["Hf", 0.5535, 0.5856, 0.8003], ["O", 0.0915, 0.2461, 0.803], ["O", 0.6522, 0.8352, 0.962], ["O", 0.7662, 0.4672, 0.7532], ["O", 0.8035, 0.1403, 0.6555], ["O", 0.7536, 0.0865, 0.7833], ["O", 0.2531, 0.1197, 0.8174], ["O", 0.9845, 0.6731, 0.8294], ["Hf", 0.8309, 0.0022, 0.6832], ["O", 0.3138, 0.5217, 0.8005], ["O", 0.8079, 0.0116, 0.9099], ["O", 0.6738, 0.3477, 0.9593], ["O", 0.6542, 0.1519, 0.9103], ["O", 0.5025, 0.4982, 0.6513], ["O", 0.3343, 0.1661, 0.6523], ["N", 0.8025, 0.8111, 0.7044], ["Y", 0.5393, 0.2421, 0.7517], ["O", 0.9352, 0.3903, 0.7731], ["Hf", 0.1439, 0.3977, 0.8314], ["O", 0.3579, 0.7335, 0.762], ["Hf", 0.9004, 0.5613, 0.793], ["O", 0.2057, 0.9504, 0.8589], ["N", 0.568, 0.5319, 0.8436], ["O", 0.186, 0.5975, 0.8373], ["O", 1.0, 0.3347, 0.9071], ["Hf", 0.7448, 0.6316, 0.7387], ["Hf", 0.9672, 0.5048, 0.7345], ["O", 0.4515, 0.3955, 0.7772], ["Hf", 0.1328, 0.5028, 0.9343], ["O", 0.6981, 0.6879, 0.9173], ["Hf", 0.4679, 0.8305, 0.6802], ["N", 0.182, 0.8559, 0.9588], ["O", 0.8496, 0.1519, 0.9599], ["Hf", 0.7345, 0.2157, 0.8134], ["N", 0.0499, 0.0529, 0.8971], ["Hf", 0.1584, 0.1501, 0.7226], ["N", 0.9939, 0.5087, 0.6542], ["O", 0.3256, 0.8517, 0.7027], ["O", 0.0564, 0.6702, 0.7624], ["Hf", 0.658, 0.1704, 0.6795], ["O", 0.5042, 0.5153, 0.9614], ["O", 0.3119, 0.8919, 0.7988], ["Hf", 0.3963, 0.0568, 0.8274], ["Hf", 0.4548, 0.3999, 0.8755], ["Hf", 0.3462, 0.7261, 0.809], ["N", 0.6277, 0.502, 0.7047], ["Hf", 0.5162, 0.1921, 0.9357], ["O", 0.5674, 0.3789, 0.9109], ["Hf", 0.9751, 0.815, 0.6834], ["O", 0.1502, 0.9732, 0.7043], ["O", 0.3205, 0.6737, 0.6525], ["N", 0.5049, 0.0156, 0.96], ["O", 0.9901, 0.5095, 0.9581], ["O", 0.3637, 0.9991, 0.9089], ["Hf", 0.2504, 0.2282, 0.7835], ["N", 0.6535, 0.3256, 0.6548], ["Hf", 0.3142, 0.9978, 0.6758], ["Hf", 0.474, 0.3367, 0.6785], ["O", 0.2953, 0.2247, 0.9046], ["O", 0.2488, 0.3353, 0.8567], ["Hf", 0.5074, 0.9804, 0.8818], ["O", 0.8338, 0.5177, 0.8826], ["Y", 0.8162, 0.307, 0.8776], ["O", 0.5444, 0.7753, 0.8053], ["O", 0.4218, 0.2146, 0.8596], ["O", 0.6449, 0.8296, 0.6545], ["Hf", 0.668, 0.0053, 0.9402], ["O", 0.1883, 0.6707, 0.9082], ["N", 0.162, 0.3349, 0.9544], ["O", 0.4677, 0.663, 0.7002], ["O", 0.9685, 0.134, 0.7116], ["O", 0.8406, 0.7941, 0.858], ["N", 0.6264, 0.1202, 0.8496], ["O", 0.984, 0.7925, 0.9149], ["O", 0.9335, 0.3002, 0.8401], ["Y", 0.1346, 0.7339, 0.865], ["O", 0.5458, 0.1844, 0.7979], ["Hf", 0.8635, 0.8619, 0.897], ["O", 0.5884, 0.6684, 0.7541], ["Hf", 0.3297, 0.8299, 0.9381], ["O", 0.5001, 0.0245, 0.7496], ["N", 0.5157, 0.8461, 0.9115], ["Hf", 0.5167, 0.678, 0.9326], ["O", 0.8094, 0.3395, 0.7048], ["O", 0.9597, 0.9723, 0.6555], ["N", 0.4853, 0.9979, 0.655], ["O", 0.4856, 0.1715, 0.7005], ["O", 0.1444, 0.8521, 0.6531], ["Hf", 0.7796, 0.6028, 0.8443], ["Hf", 0.1571, 0.9881, 0.932], ["O", 0.8168, 0.6633, 0.6538], ["Y", 0.5918, 0.898, 0.7603], ["N", 0.3411, 0.1734, 0.9578], ["Hf", 0.6289, 0.6594, 0.6795], ["O", 0.157, 0.3508, 0.6533], ["O", 0.1919, 0.3246, 0.7491], ["O", 0.3796, 0.8613, 0.85], ["N", 0.9313, 0.6443, 0.7085], ["O", 0.0621, 0.0705, 0.7611], ["N", 0.7592, 0.6322, 0.7951], ["N", 0.3289, 0.6551, 0.9567], ["O", 0.7783, 0.4129, 0.8238], ["Hf", 0.8257, 0.493, 0.6754], ["O", 0.3952, 0.5046, 0.9075], ["Hf", 0.9955, 0.1642, 0.9275], ["Y", 0.7809, 0.5476, 0.9268], ["O", 0.1388, 0.5092, 0.7159], ["O", 0.3198, 0.3154, 0.703], ["O", 0.0223, 0.0221, 0.9572]]}, "structure_after_r2scan": {"lattice_angstrom": [[9.567, 5.524, 0.0], [-9.567, 5.524, 0.0], [0.0, 0.0, 45.748]], "sites_fractional": [["Ga", 0.9974, 0.4953, 0.6136], ["Ga", 0.1628, 0.8284, 0.6125], ["Ga", 0.9966, 0.9932, 0.615], ["Ga", 0.164, 0.3289, 0.6134], ["Ga", 0.3323, 0.6648, 0.6113], ["Ga", 0.3314, 0.1621, 0.6123], ["Ga", 0.4978, 0.4949, 0.6113], ["Ga", 0.6649, 0.8307, 0.613], ["Ga", 0.4996, 0.997, 0.6136], ["Ga", 0.664, 0.327, 0.6138], ["Ga", 0.8313, 0.6621, 0.6124], ["Ga", 0.8319, 0.1617, 0.6145], ["N", 0.1645, 0.6636, 0.5988], ["N", 0.3314, 0.9952, 0.599], ["N", 0.1626, 0.1607, 0.6003], ["N", 0.3317, 0.4965, 0.5988], ["N", 0.4999, 0.8307, 0.5989], ["N", 0.4982, 0.3283, 0.5986], ["N", 0.6658, 0.6645, 0.5993], ["N", 0.8326, 0.9962, 0.5999], ["N", 0.6667, 0.1623, 0.5993], ["N", 0.8305, 0.4959, 0.5992], ["N", 0.9967, 0.8294, 0.5992], ["N", 0.9965, 0.3275, 0.5994], ["Ga", 0.166, 0.6663, 0.5564], ["Ga", 0.3335, 0.9994, 0.5565], ["Ga", 0.1657, 0.1657, 0.557], ["Ga", 0.3328, 0.4993, 0.5563], ["Ga", 0.5003, 0.8336, 0.5564], ["Ga", 0.5003, 0.3325, 0.5563], ["Ga", 0.667, 0.6669, 0.5564], ["Ga", 0.8336, 0.0001, 0.5571], ["Ga", 0.6671, 0.1663, 0.5569], ["Ga", 0.833, 0.4993, 0.5567], ["Ga", 0.9996, 0.8333, 0.5566], ["Ga", 0.999, 0.3323, 0.5569], ["N", 0.0, 0.5, 0.5425], ["N", 0.1667, 0.8333, 0.5425], ["N", 0.0, 0.0, 0.5425], ["N", 0.1667, 0.3333, 0.5425], ["N", 0.3333, 0.6667, 0.5425], ["N", 0.3333, 0.1667, 0.5425], ["N", 0.5, 0.5, 0.5425], ["N", 0.6667, 0.8333, 0.5425], ["N", 0.5, 0.0, 0.5425], ["N", 0.6667, 0.3333, 0.5425], ["N", 0.8333, 0.6667, 0.5425], ["N", 0.8333, 0.1667, 0.5425], ["Ga", 0.0, 0.5, 0.4998], ["Ga", 0.1667, 0.8333, 0.4998], ["Ga", 0.0, 0.0, 0.4998], ["Ga", 0.1667, 0.3333, 0.4998], ["Ga", 0.3333, 0.6667, 0.4998], ["Ga", 0.3333, 0.1667, 0.4998], ["Ga", 0.5, 0.5, 0.4998], ["Ga", 0.6667, 0.8333, 0.4998], ["Ga", 0.5, 0.0, 0.4998], ["Ga", 0.6667, 0.3333, 0.4998], ["Ga", 0.8333, 0.6667, 0.4998], ["Ga", 0.8333, 0.1667, 0.4998], ["N", 0.1667, 0.6667, 0.4858], ["N", 0.3333, 1.0, 0.4858], ["N", 0.1667, 0.1667, 0.4858], ["N", 0.3333, 0.5, 0.4858], ["N", 0.5, 0.8333, 0.4858], ["N", 0.5, 0.3333, 0.4858], ["N", 0.6667, 0.6667, 0.4858], ["N", 0.8333, 1.0, 0.4858], ["N", 0.6667, 0.1667, 0.4858], ["N", 0.8333, 0.5, 0.4858], ["N", 0.0, 0.8333, 0.4858], ["N", 1.0, 0.3333, 0.4858], ["Ga", 0.1667, 0.6667, 0.443], ["Ga", 0.3333, 1.0, 0.443], ["Ga", 0.1667, 0.1667, 0.443], ["Ga", 0.3333, 0.5, 0.443], ["Ga", 0.5, 0.8333, 0.443], ["Ga", 0.5, 0.3333, 0.443], ["Ga", 0.6667, 0.6667, 0.443], ["Ga", 0.8333, 1.0, 0.443], ["Ga", 0.6667, 0.1667, 0.443], ["Ga", 0.8333, 0.5, 0.443], ["Ga", 0.0, 0.8333, 0.443], ["Ga", 1.0, 0.3333, 0.443], ["N", 0.0, 0.5, 0.429], ["N", 0.1667, 0.8333, 0.429], ["N", 0.0, 0.0, 0.429], ["N", 0.1667, 0.3333, 0.429], ["N", 0.3333, 0.6667, 0.429], ["N", 0.3333, 0.1667, 0.429], ["N", 0.5, 0.5, 0.429], ["N", 0.6667, 0.8333, 0.429], ["N", 0.5, 0.0, 0.429], ["N", 0.6667, 0.3333, 0.429], ["N", 0.8333, 0.6667, 0.429], ["N", 0.8333, 0.1667, 0.429], ["Ga", 0.0, 0.5, 0.3862], ["Ga", 0.1667, 0.8333, 0.3862], ["Ga", 0.0, 0.0, 0.3862], ["Ga", 0.1667, 0.3333, 0.3862], ["Ga", 0.3333, 0.6667, 0.3862], ["Ga", 0.3333, 0.1667, 0.3862], ["Ga", 0.5, 0.5, 0.3862], ["Ga", 0.6667, 0.8333, 0.3862], ["Ga", 0.5, 0.0, 0.3862], ["Ga", 0.6667, 0.3333, 0.3862], ["Ga", 0.8333, 0.6667, 0.3862], ["Ga", 0.8333, 0.1667, 0.3862], ["N", 0.1667, 0.6667, 0.3722], ["N", 0.3333, 1.0, 0.3722], ["N", 0.1667, 0.1667, 0.3722], ["N", 0.3333, 0.5, 0.3722], ["N", 0.5, 0.8333, 0.3722], ["N", 0.5, 0.3333, 0.3722], ["N", 0.6667, 0.6667, 0.3722], ["N", 0.8333, 1.0, 0.3722], ["N", 0.6667, 0.1667, 0.3722], ["N", 0.8333, 0.5, 0.3722], ["N", 0.0, 0.8333, 0.3722], ["N", 1.0, 0.3333, 0.3722], ["H", 0.3333, 1.0, 0.3499], ["H", 0.1667, 0.1667, 0.3499], ["H", 0.3333, 0.5, 0.3499], ["H", 0.5, 0.8333, 0.3499], ["H", 0.6667, 0.6667, 0.3499], ["H", 0.6667, 0.1667, 0.3499], ["H", 0.8333, 0.5, 0.3499], ["H", 0.0, 0.8333, 0.3499], ["H", 1.0, 0.3333, 0.3499], ["Ga", 0.0013, 0.5071, 0.9994], ["Ga", 0.1747, 0.8379, 0.9999], ["Ga", 0.0032, 0.0085, 0.0005], ["Ga", 0.168, 0.3372, 0.9977], ["Ga", 0.3365, 0.667, 0.997], ["Ga", 0.3367, 0.1696, 0.9993], ["Ga", 0.5007, 0.5014, 0.0005], ["Ga", 0.6656, 0.8376, 0.001], ["Ga", 0.5015, 0.007, 0.9991], ["Ga", 0.6671, 0.3374, 0.9983], ["Ga", 0.8368, 0.673, 0.0083], ["Ga", 0.8363, 0.1713, 0.0007], ["N", 0.1696, 0.668, 0.0138], ["N", 0.3374, 0.006, 0.0153], ["N", 0.1698, 0.1735, 0.0142], ["N", 0.3345, 0.5017, 0.0137], ["N", 0.4988, 0.836, 0.0138], ["N", 0.5039, 0.3381, 0.0143], ["N", 0.6674, 0.6704, 0.0141], ["N", 0.8341, 0.0022, 0.0144], ["N", 0.6713, 0.1743, 0.0138], ["N", 0.8341, 0.5035, 0.014], ["N", 0.0045, 0.8401, 0.014], ["N", 0.0028, 0.3396, 0.0131], ["Ga", 0.168, 0.6669, 0.0561], ["Ga", 0.3347, 0.0014, 0.0568], ["Ga", 0.1684, 0.169, 0.0563], ["Ga", 0.3323, 0.5002, 0.0561], ["Ga", 0.4982, 0.8334, 0.0561], ["Ga", 0.5001, 0.3331, 0.0564], ["Ga", 0.6643, 0.6668, 0.0576], ["Ga", 0.8336, 0.0005, 0.0568], ["Ga", 0.6667, 0.1671, 0.0563], ["Ga", 0.8331, 0.4976, 0.0573], ["Ga", 0.0034, 0.8367, 0.0574], ["Ga", 0.0013, 0.3342, 0.0561], ["N", 0.0, 0.5, 0.0708], ["N", 0.1667, 0.8333, 0.0708], ["N", 0.0, 0.0, 0.0708], ["N", 0.1667, 0.3333, 0.0708], ["N", 0.3333, 0.6667, 0.0708], ["N", 0.3333, 0.1667, 0.0708], ["N", 0.5, 0.5, 0.0708], ["N", 0.6667, 0.8333, 0.0708], ["N", 0.5, 0.0, 0.0708], ["N", 0.6667, 0.3333, 0.0708], ["N", 0.8333, 0.6667, 0.0708], ["N", 0.8333, 0.1667, 0.0708], ["Ga", 0.0, 0.5, 0.1135], ["Ga", 0.1667, 0.8333, 0.1135], ["Ga", 0.0, 0.0, 0.1135], ["Ga", 0.1667, 0.3333, 0.1135], ["Ga", 0.3333, 0.6667, 0.1135], ["Ga", 0.3333, 0.1667, 0.1135], ["Ga", 0.5, 0.5, 0.1135], ["Ga", 0.6667, 0.8333, 0.1135], ["Ga", 0.5, 0.0, 0.1135], ["Ga", 0.6667, 0.3333, 0.1135], ["Ga", 0.8333, 0.6667, 0.1135], ["Ga", 0.8333, 0.1667, 0.1135], ["N", 0.1667, 0.6667, 0.1275], ["N", 0.3333, 1.0, 0.1275], ["N", 0.1667, 0.1667, 0.1275], ["N", 0.3333, 0.5, 0.1275], ["N", 0.5, 0.8333, 0.1275], ["N", 0.5, 0.3333, 0.1275], ["N", 0.6667, 0.6667, 0.1275], ["N", 0.8333, 1.0, 0.1275], ["N", 0.6667, 0.1667, 0.1275], ["N", 0.8333, 0.5, 0.1275], ["N", 0.0, 0.8333, 0.1275], ["N", 1.0, 0.3333, 0.1275], ["Ga", 0.1667, 0.6667, 0.1703], ["Ga", 0.3333, 1.0, 0.1703], ["Ga", 0.1667, 0.1667, 0.1703], ["Ga", 0.3333, 0.5, 0.1703], ["Ga", 0.5, 0.8333, 0.1703], ["Ga", 0.5, 0.3333, 0.1703], ["Ga", 0.6667, 0.6667, 0.1703], ["Ga", 0.8333, 1.0, 0.1703], ["Ga", 0.6667, 0.1667, 0.1703], ["Ga", 0.8333, 0.5, 0.1703], ["Ga", 0.0, 0.8333, 0.1703], ["Ga", 1.0, 0.3333, 0.1703], ["N", 0.0, 0.5, 0.1843], ["N", 0.1667, 0.8333, 0.1843], ["N", 0.0, 0.0, 0.1843], ["N", 0.1667, 0.3333, 0.1843], ["N", 0.3333, 0.6667, 0.1843], ["N", 0.3333, 0.1667, 0.1843], ["N", 0.5, 0.5, 0.1843], ["N", 0.6667, 0.8333, 0.1843], ["N", 0.5, 0.0, 0.1843], ["N", 0.6667, 0.3333, 0.1843], ["N", 0.8333, 0.6667, 0.1843], ["N", 0.8333, 0.1667, 0.1843], ["Ga", 0.0, 0.5, 0.2271], ["Ga", 0.1667, 0.8333, 0.2271], ["Ga", 0.0, 0.0, 0.2271], ["Ga", 0.1667, 0.3333, 0.2271], ["Ga", 0.3333, 0.6667, 0.2271], ["Ga", 0.3333, 0.1667, 0.2271], ["Ga", 0.5, 0.5, 0.2271], ["Ga", 0.6667, 0.8333, 0.2271], ["Ga", 0.5, 0.0, 0.2271], ["Ga", 0.6667, 0.3333, 0.2271], ["Ga", 0.8333, 0.6667, 0.2271], ["Ga", 0.8333, 0.1667, 0.2271], ["N", 0.1667, 0.6667, 0.2411], ["N", 0.3333, 1.0, 0.2411], ["N", 0.1667, 0.1667, 0.2411], ["N", 0.3333, 0.5, 0.2411], ["N", 0.5, 0.8333, 0.2411], ["N", 0.5, 0.3333, 0.2411], ["N", 0.6667, 0.6667, 0.2411], ["N", 0.8333, 1.0, 0.2411], ["N", 0.6667, 0.1667, 0.2411], ["N", 0.8333, 0.5, 0.2411], ["N", 0.0, 0.8333, 0.2411], ["N", 1.0, 0.3333, 0.2411], ["H", 0.3333, 1.0, 0.2634], ["H", 0.1667, 0.1667, 0.2634], ["H", 0.3333, 0.5, 0.2634], ["H", 0.5, 0.8333, 0.2634], ["H", 0.6667, 0.6667, 0.2634], ["H", 0.6667, 0.1667, 0.2634], ["H", 0.8333, 0.5, 0.2634], ["H", 0.0, 0.8333, 0.2634], ["H", 1.0, 0.3333, 0.2634], ["Hf", 0.1666, 0.499, 0.6721], ["Y", 0.3595, 0.5117, 0.7395], ["Y", 0.2905, 0.8698, 0.7507], ["O", 0.3245, 0.1083, 0.7533], ["Hf", 0.3408, 0.3483, 0.9382], ["O", 0.662, 0.9755, 0.7017], ["Y", 0.9792, 0.1806, 0.7641], ["Hf", 0.242, 0.1104, 0.8694], ["Hf", 0.5607, 0.5572, 0.799], ["O", 0.1035, 0.2259, 0.805], ["O", 0.6559, 0.8316, 0.9605], ["O", 0.7815, 0.4543, 0.7531], ["O", 0.8143, 0.132, 0.6555], ["O", 0.7734, 0.0611, 0.7836], ["O", 0.2664, 0.0819, 0.8209], ["O", 0.0042, 0.6806, 0.8252], ["Hf", 0.847, 0.995, 0.6842], ["O", 0.3245, 0.4928, 0.7993], ["O", 0.8271, 0.0118, 0.91], ["O", 0.6672, 0.3551, 0.9582], ["O", 0.6623, 0.1507, 0.9087], ["O", 0.5135, 0.4888, 0.6515], ["O", 0.3418, 0.1578, 0.6527], ["N", 0.8152, 0.8031, 0.7047], ["Y", 0.5555, 0.2296, 0.7511], ["O", 0.939, 0.3621, 0.7731], ["Hf", 0.1633, 0.3786, 0.8339], ["O", 0.3652, 0.7056, 0.7586], ["Hf", 0.9069, 0.5403, 0.7939], ["O", 0.1124, 0.9055, 0.8734], ["N", 0.5987, 0.5288, 0.8417], ["O", 0.2098, 0.5853, 0.8373], ["O", 0.9998, 0.346, 0.9081], ["Hf", 0.7616, 0.6205, 0.7394], ["Hf", 0.9792, 0.4868, 0.7355], ["O", 0.4627, 0.3584, 0.7807], ["Hf", 0.1325, 0.5113, 0.9352], ["O", 0.7168, 0.7013, 0.9121], ["Hf", 0.4796, 0.8197, 0.6804], ["N", 0.1966, 0.8562, 0.9602], ["O", 0.8458, 0.1527, 0.9606], ["Hf", 0.7739, 0.2041, 0.8132], ["N", 0.0984, 0.0987, 0.9041], ["Hf", 0.1792, 0.1357, 0.7249], ["N", 0.0028, 0.5013, 0.6546], ["O", 0.3341, 0.8386, 0.702], ["O", 0.0749, 0.6452, 0.7638], ["Hf", 0.6683, 0.1585, 0.6798], ["O", 0.5003, 0.51, 0.9597], ["O", 0.3571, 0.882, 0.7968], ["Hf", 0.4435, 0.0588, 0.8235], ["Hf", 0.4971, 0.3963, 0.8741], ["Hf", 0.3494, 0.691, 0.8038], ["N", 0.6451, 0.4922, 0.7038], ["Hf", 0.5233, 0.2005, 0.932], ["O", 0.6432, 0.3862, 0.9009], ["Hf", 0.9882, 0.8044, 0.6842], ["O", 0.1634, 0.9601, 0.7047], ["O", 0.3296, 0.6661, 0.6523], ["N", 0.5155, 0.0223, 0.9582], ["O", 0.9895, 0.5199, 0.9586], ["O", 0.3697, 0.0011, 0.9084], ["Hf", 0.257, 0.1955, 0.7875], ["N", 0.6628, 0.3153, 0.655], ["Hf", 0.3251, 0.9881, 0.6757], ["Hf", 0.487, 0.3279, 0.6788], ["O", 0.3727, 0.2353, 0.9055], ["O", 0.2742, 0.3105, 0.8565], ["Hf", 0.5182, 0.9871, 0.8814], ["O", 0.8932, 0.5728, 0.8789], ["Y", 0.8178, 0.327, 0.8751], ["O", 0.5475, 0.7495, 0.8037], ["O", 0.4546, 0.1967, 0.8581], ["O", 0.654, 0.8185, 0.6543], ["Hf", 0.6747, 0.0045, 0.9386], ["O", 0.1906, 0.673, 0.9081], ["N", 0.1651, 0.344, 0.9547], ["O", 0.4782, 0.651, 0.6995], ["O", 0.9875, 0.1184, 0.7132], ["O", 0.8431, 0.8247, 0.855], ["N", 0.6459, 0.1052, 0.8469], ["O", 0.9777, 0.8051, 0.924], ["O", 0.956, 0.2932, 0.8426], ["Y", 0.1363, 0.7223, 0.864], ["O", 0.5934, 0.1827, 0.7949], ["Hf", 0.9056, 0.8896, 0.8948], ["O", 0.5924, 0.6367, 0.7531], ["Hf", 0.3373, 0.8333, 0.937], ["O", 0.5172, 0.0085, 0.7478], ["N", 0.5228, 0.8452, 0.9094], ["Hf", 0.5352, 0.6805, 0.9286], ["O", 0.8165, 0.3257, 0.7048], ["O", 0.9697, 0.9647, 0.6555], ["N", 0.4947, 0.9868, 0.6549], ["O", 0.4938, 0.1591, 0.7002], ["O", 0.1535, 0.8451, 0.6529], ["Hf", 0.8137, 0.6465, 0.8418], ["Hf", 0.157, 0.9907, 0.9375], ["O", 0.8279, 0.6553, 0.6542], ["Y", 0.6039, 0.8816, 0.7606], ["N", 0.3452, 0.1805, 0.9583], ["Hf", 0.6435, 0.6515, 0.6796], ["O", 0.1675, 0.3461, 0.653], ["O", 0.209, 0.3012, 0.7519], ["O", 0.362, 0.8926, 0.8534], ["N", 0.9472, 0.6342, 0.7093], ["O", 0.0784, 0.048, 0.763], ["N", 0.7749, 0.625, 0.7929], ["N", 0.3356, 0.6569, 0.9552], ["O", 0.8057, 0.4011, 0.826], ["Hf", 0.833, 0.4824, 0.6766], ["O", 0.4254, 0.4967, 0.9045], ["Hf", 0.9996, 0.1784, 0.9292], ["Y", 0.8174, 0.5747, 0.9241], ["O", 0.1456, 0.484, 0.7158], ["O", 0.3394, 0.3093, 0.7059], ["O", 0.0263, 0.0314, 0.9607]]}, "definitions": "The barrier for holes is the channel's valence edge less the insulator's, and that for electrons is the insulator's conduction edge less the channel's. By our own rule, the glass's valence edge passes over one filled level for every 20 anions, which in oxides usually puts it 0.2 to 0.7 eV under the highest, and with nitrogen can put it further. Its conduction edge passes over up to as many empty levels that are spread over fewer than ten atoms.", "run_times": ["r²SCAN and HSE06 on the channel's crystal (4 atoms): 11 s on 16 vCPUs (Intel Xeon).", "melt, quench and vibrations of the glass with PET-MAD, 6 runs (101 atoms): 1,137 to 1,659 s each on 4 vCPUs (AMD EPYC, Intel Xeon).", "r²SCAN relaxation of the glass in the DFT code, 6 runs (101 atoms): 248 to 1,466 s each on 16 vCPUs (Intel Xeon).", "levels of the glass in the DFT code, once with HSE06 and twice with dielectric-dependent PBE0, 6 runs (101 atoms): 626 to 1,851 s each on 16 vCPUs (Intel Xeon).", "melt and quench of the insulator on the channel with PET-MAD, 10 runs (285 atoms): 1,179 to 1,441 s each on 16 vCPUs (AMD EPYC, Intel Xeon).", "r²SCAN relaxation of the stack in the DFT code, 10 runs (375 atoms): 516 to 1,378 s each on 16 vCPUs (Intel Xeon)."]}